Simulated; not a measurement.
{"formula": "RuP2", "space_group": "Pnnm", "property": "surface energy and band edges", "of": {"face": "(1 0 1)", "termination": "P, with Ru at 0.41 Å beneath it as cut"}, "method": {"name": "r²SCAN on a slab, with HSE06 for the band edges that are marked so", "program": "dft", "known_error": "In our tests on ten faces, ionisation energies were on average 0.4 eV off in HSE06 and 0.8 in r²SCAN, and up to 1.1 and 1.7 too low (MgO), and seven faces' affinities 0.3 and 0.4 eV off on average, and up to 0.9 and 1.2; the surface energy is untested."}, "notes": ["The band edges given are the crystal's own.", "The surface stress is rough: in our test on one face of a metal, it went from 0.8 to 1.9 N/m with the mesh and the thickness.", "The cut breaks 11.5 Ru–P (2.37 Å) and 5.8 Ru–Ru (2.90 Å) bonds per nm², for the two new faces together.", "The slab is bare and stoichiometric. A learned potential (PET-OMat) chose its cut and starting positions, from which r²SCAN relaxed it, with its middle held. A reconstruction may have been missed."], "caution": "Some of these results are doubtful; see the notes after them.", "values": {"surface_energy_J_per_m2": 1.63, "ionisation_energy_eV": 5.15, "electron_affinity_eV": 4.53, "ionisation_energy_hse06_eV": 5.33, "electron_affinity_hse06_eV": 4.27, "work_function_eV": 4.97, "gap_at_face_eV": 0.0, "tensile_surface_stress_averaged_over_directions_N_per_m": 0.6, "outer_atoms_move_out_from_slab_middle_A": {"P": -0.12}}, "structure": {"cell": {"a": 5.116, "b": 5.902, "c": 2.896}, "sites": [["Ru", "2a", 0, 0, 0], ["P", "4g", 0.1628, 0.3736, 0]], "relaxed_in": "r²SCAN", "starting_structure": "a measured one from the Crystallography Open Database", "slab": {"atoms": 42, "thickness_A": 17.6, "surface_cell": {"a": 5.88, "b": 5.9, "gamma": 90.0}}}, "ground_state": {"method": "r²SCAN", "program": "dft", "energy_above_hull_meV_per_atom": 0, "magnetic_order": "none"}, "notes_on_the_results": {"notes": ["The face has states of its own at the Fermi level. Moments or a larger reconstruction could open a gap and lower the energy.", "The band edges in HSE06 rest on its gap for the crystal, of 1.06 eV. In our tests on eight semiconductors of Ru or Ir, HSE06's gaps were 0.3 eV wider than measured on average, and r²SCAN's were the nearer in six.", "HSE06 was run on a mesh that is coarse for a slab with no gap, so its band edges are less sure.", "The remaining notes are on the crystal's structure and ground state.", "At its size, the gap in r²SCAN is typically 20 to 40% too narrow, by our tests, and can be under half the real one."]}, "run_times": {"this_property": ["The learned potential PET-OMat, first guess at the structure, which DFT may not use (6 atoms): 17 s on 4 vCPUs (AMD EPYC).", "The learned potential PET-OMat, screening and relaxations of candidate slabs, 3 runs (at most 128 atoms): from 28 s (1 face) to 3.5 min (14 faces) on 16 vCPUs, summing to 4.5 min.", "r²SCAN relaxation in a fixed cell, 8 runs (cell with vacuum): from 14 s (24 atoms, 24 k-points, 6 steps) to 35 s (42 atoms, 49 k-points, 4 steps) on 16 vCPUs (AMD EPYC), summing to 3.0 min.", "r²SCAN single point, 5 runs: from 13 s (6 atoms, 2,600 k-points) to 50 s (42 atoms, 100 k-points, cell with vacuum) on 16 vCPUs (AMD EPYC), summing to 2.8 min.", "r²SCAN single point, 7 runs: from 10 s (6 atoms, 360 k-points) to 68 s (24 atoms, 60 k-points, cell with vacuum) on 4 vCPUs (AMD EPYC), summing to 3.4 min.", "HSE06 single point with band energies (6 atoms, 250 k-points, bands at 5 k-points): 17 s on 16 vCPUs (AMD EPYC).", "r²SCAN single point with band energies (6 atoms, 250 k-points, bands at 1 k-point): 8 s on 4 vCPUs (AMD EPYC).", "r²SCAN single point with band energies (24 atoms, 60 k-points, bands at 43 k-points, cell with vacuum): 41 s on 16 vCPUs (AMD EPYC).", "HSE06 single point, 3 runs (cell with vacuum): from 2.2 min (18 atoms, 24 k-points) to 19 min (30 atoms, 16 k-points) on 16 vCPUs (AMD EPYC), summing to 25 min.", "Together these used 9.8 vCPU-hours.", "These runs were for 3 cuts of its faces together."]}}